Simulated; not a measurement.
{"formula": "Sr4PBr5", "space_group": "C2/m", "property": "phonon spectrum", "method": {"name": "harmonic phonons by finite displacements in r²SCAN+rVV10", "program": "The DFT code for the forces and phonopy 4.13 for the interpolation, with our own scripts for the force constants and sums", "known_error": "In our tests of r²SCAN on insulators without moments, the highest optical frequency at Γ, without any longitudinal shift, was typically 1.3% from the measured one (91 crystals) and the entropy at 298 K 1.2% (62), with nine in ten within about 6 and 4%, but one soft polar mode was 30% too low."}, "notes": ["The force constants are from frozen waves at 6 distinct wavevectors, on a superlattice that is at least 8 Å across.", "The LO–TO splitting is from Born charges and ε∞ found by perturbation theory with r²SCAN.", "The optical frequencies at Γ are without the shift of the longitudinal modes.", "On a superlattice under 10 Å across the displacements may be off by 5% or more, since it has few of the long waves on which they rest.", "The sums over the modes are given whether or not the crystal survives to each temperature, and leave out anharmonicity and thermal expansion.", "An instability between the calculated wavevectors could be missed, as could a weak one to a uniform strain.", "The Debye temperature is that of a Debye spectrum with the same mean frequency, and can lie far from the usual one, which rests on the sound waves.", "The dispersion's lines are in the reciprocal axes of the conventional cell, and run from Γ up to the wave that doubles the primitive cell. A point with * is interpolated, which is least sure for the lowest branches, and can make a real mode imaginary. At ζ = 0 the longitudinal modes have their shift for that direction. On a superlattice under 10 Å across, a low mode with * can be off by half or more, as one was in our test of HfVGe.", "Wavevectors q are in the reciprocal axes of the conventional cell.", "The remaining notes are on the crystal's structure and ground state.", "The gap of a halide in r²SCAN+rVV10 is typically 25 to 35% too narrow, by our tests."], "values": {"has_imaginary_modes": false, "highest_frequency_cm-1": 270, "optical_frequencies_at_gamma_cm-1": [28, 39, 48, 50, 56, 74, 82, 89, 90, 98, 99, 102, 108, 115, 122, 122, 128, 135, 136, 137, 139, 145, 163, 170, 218, 236, 245], "highest_longitudinal_frequency_at_gamma_cm-1": 270, "frequencies_at_zone_boundary_cm-1": {"q = (1, 0, 1/2)": [15, 34, 36, 40, 41, 55, 70, 76, 77, 83, 86, 88, 91, 95, 98, 101, 103, 115, 117, 123, 128, 136, 136, 148, 152, 173, 182, 219, 253, 263], "q = (1, 0, 0)": [17, 19, 25, 36, 37, 51, 59, 63, 70, 82, 84, 90, 92, 102, 102, 103, 108, 117, 124, 127, 135, 137, 148, 148, 157, 160, 173, 219, 241, 267], "q = (0, 0, 1/2)": [20, 28, 29, 30, 44, 44, 68, 70, 75, 86, 88, 90, 90, 95, 98, 107, 113, 116, 117, 127, 135, 136, 136, 138, 161, 167, 171, 219, 240, 268], "q = (1/2, 1/2, 1/2)": [33, 40, 48, 57, 59, 67, 79, 83, 85, 90, 90, 93, 97, 102, 106, 109, 120, 121, 124, 124, 130, 135, 136, 141, 150, 157, 167, 218, 230, 258], "q = (1/2, 1/2, 0)": [36, 37, 50, 56, 58, 69, 80, 82, 84, 87, 91, 92, 94, 96, 100, 104, 117, 119, 119, 130, 131, 133, 136, 140, 160, 162, 172, 218, 230, 259]}, "dispersion_cm-1": {"(ζ, 0, 0)": {"ζ = 0": [0, 0, 0, 28, 40, 48, 50, 56, 74, 82, 90, 90, 99, 99, 102, 108, 115, 122, 124, 134, 135, 136, 137, 145, 158, 163, 170, 219, 240, 269], "ζ = 1/2*": [10, 15, 25, 31, 43, 45, 51, 58, 72, 82, 90, 90, 96, 102, 103, 108, 110, 114, 124, 131, 135, 137, 142, 149, 154, 165, 170, 219, 241, 268], "ζ = 1": [17, 19, 25, 36, 37, 51, 59, 63, 70, 82, 84, 90, 92, 102, 102, 103, 108, 117, 124, 127, 135, 137, 148, 148, 157, 160, 173, 219, 241, 267]}, "(0, ζ, 0)": {"ζ = 0": [0, 0, 0, 28, 39, 48, 50, 56, 74, 84, 89, 90, 98, 99, 102, 114, 115, 122, 122, 128, 136, 137, 139, 145, 150, 163, 170, 236, 245, 264], "ζ = 1/2*": [36, 38, 49, 56, 60, 70, 74, 82, 85, 89, 90, 91, 94, 97, 101, 103, 117, 118, 119, 130, 131, 134, 136, 139, 160, 163, 171, 218, 230, 259], "ζ = 1": [17, 19, 25, 36, 37, 51, 59, 63, 70, 82, 84, 90, 92, 102, 102, 103, 108, 117, 124, 127, 135, 137, 148, 148, 157, 160, 173, 219, 241, 267]}, "(0, 0, ζ)": {"ζ = 0": [0, 0, 0, 28, 39, 48, 50, 56, 74, 82, 89, 90, 99, 99, 102, 108, 115, 122, 127, 135, 135, 136, 137, 139, 157, 163, 170, 219, 237, 267], "ζ = 1/4*": [12, 21, 23, 30, 41, 46, 60, 64, 71, 83, 88, 92, 92, 97, 98, 114, 114, 117, 127, 127, 135, 136, 137, 139, 156, 167, 170, 219, 239, 267], "ζ = 1/2": [20, 28, 29, 30, 44, 44, 68, 70, 75, 86, 88, 90, 90, 95, 98, 107, 113, 116, 117, 127, 135, 136, 136, 138, 161, 167, 171, 219, 240, 268]}}, "density_of_states": {"bin_width_cm-1": 20, "percent_of_modes": [1, 9, 7, 10, 21, 11, 16, 9, 5, 0, 1, 4, 4, 1]}, "mean_frequency_cm-1": 113, "mean_frequency_by_element_cm-1": {"Sr": 114, "P": 225, "Br": 89}, "debye_temperature_of_the_mean_frequency_K": 217, "widest_gap_cm-1": 36, "branch_groups": [{"branches": 27, "range_cm-1": [0, 182], "kinetic_energy_percent": {"Br": 55, "Sr": 43}}, {"branches": 3, "range_cm-1": [218, 270], "kinetic_energy_percent": {"P": 89}}], "zero_point_energy_meV_per_atom": 21.0, "vibrational_free_energy_meV_per_atom": {"50 K": 20, "100 K": 12, "200 K": -16, "298 K": -56, "600 K": -224, "1000 K": -506}, "vibrational_entropy_J_per_K_mol_atoms": {"50 K": 8.0, "100 K": 19.3, "200 K": 34.4, "298 K": 44.0, "600 K": 61.1, "1000 K": 73.8}, "isochoric_heat_capacity_J_per_K_mol_atoms": {"50 K": 12.3, "100 K": 19.7, "200 K": 23.4, "298 K": 24.2, "600 K": 24.8, "1000 K": 24.9}, "isochoric_specific_heat_at_298_K_J_per_g_K": 0.31, "mean_on_site_force_constant_N_per_m": {"Sr": 78, "P": 97, "Br": 44}, "rms_displacement_along_one_axis_at_298_K_Å": {"Sr": 0.128, "P": 0.107, "Br": 0.159}, "rms_displacement_along_one_axis_at_0_K_Å": {"Sr": 0.047, "P": 0.053, "Br": 0.055}, "rms_displacement_by_axis_at_298_K_Å": {"Sr": {"a": 0.12, "b": 0.112, "c": 0.145}, "P": {"a": 0.108, "b": 0.099, "c": 0.111}, "Br": {"a": 0.172, "b": 0.143, "c": 0.161}}}, "structure": {"cell": {"a": 19.158, "b": 4.462, "c": 8.559, "beta": 108.11}, "sites": [["Sr", "4i", 0.1653, 0, 0.1195], ["Sr", "4i", 0.4973, 0, 0.7603], ["P", "2a", 0, 0, 0], ["Br", "2c", 0, 0, 0.5], ["Br", "4i", 0.3316, 0, 0.136], ["Br", "4i", 0.329, 0, 0.6382]], "relaxed_in": "r²SCAN+rVV10", "starting_structure": "a calculated one from the Open Quantum Materials Database"}, "ground_state": {"method": "r²SCAN+rVV10", "program": "dft", "energy_above_hull_meV_per_atom": 19, "magnetic_order": "none"}, "notes_on_the_results": {"notes": ["The zone's boundary is listed only where a wave doubles the cell. The softest mode there has 73% of its kinetic energy on Br and 27% on Sr. Br moves furthest."]}, "run_times": {"this_property": ["r²SCAN+rVV10 single point (10 atoms, 80 k-points): 22 s on 4 vCPUs (Intel Xeon).", "r²SCAN+rVV10 single point, 89 runs: from 8 s (10 atoms, 80 k-points) to 34 s (20 atoms, 40 k-points) on 16 vCPUs (Intel Xeon), summing to 29 min.", "r²SCAN DFPT permittivity and Born charges with their ground state (10 atoms, 48 k-points, further k-points of its own for the field's response): 27 s on 16 vCPUs (Intel Xeon).", "phonopy, phonon spectrum and thermal properties from given force constants (10 atoms): 2 s on 4 vCPUs (AMD EPYC).", "phonopy, phonon density of states from given force constants (10 atoms): 2 s on 4 vCPUs (AMD EPYC).", "phonopy, phonon dispersion from given force constants (10 atoms): 1 s on 4 vCPUs (AMD EPYC).", "Together these used 7.8 vCPU-hours."]}}